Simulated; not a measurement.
{"formula": "KEuGeS4", "space_group": "P2_1", "property": "a calculation that gave no result", "of": "the optical frequencies, with the atoms that move in each", "method": {"name": "lattice dynamics at Γ, starting from the crystal as relaxed in LAK", "program": "VASP 6.6.1", "in_general": "The harmonic frequencies at the zone centre of the primitive cell are calculated in the ground state's own method and magnetic order, for a metal or an insulator. They leave out the longitudinal shift, anharmonicity and the rest of the zone, so they can't show that a crystal is stable. Against 15 or more crystals' measurements, r²SCAN's and HSE06's highest frequency was typically 2 or 3% off, more if soft. Our DFT code gives the force constants, or VASP the forces on displaced atoms, from which our own scripts take them. The scripts impose the crystal's symmetry and the acoustic sum rule, and find the modes."}, "notes": ["Its times may leave out other runs that it had begun."], "structure": {"cell": {"a": 6.756, "b": 6.84, "c": 8.523, "beta": 107.06}, "sites": [["K", "2a", 0.2333, 0, 0.4358], ["Eu", "2a", 0.2666, 0.977, 0.942], ["Ge", "2a", 0.2775, 0.5256, 0.1835], ["S", "2a", 0.0732, 0.5829, 0.9303], ["S", "2a", 0.0782, 0.533, 0.3466], ["S", "2a", 0.4808, 0.2574, 0.7694], ["S", "2a", 0.4688, 0.2561, 0.2099]], "relaxed_in": "LAK", "starting_structure": "a measured one from the Crystallography Open Database"}, "notes_on_the_results": {"notes": ["VASP's energy converged, but its forces still moved by over 0.0005 eV/Å between restarts, which our script counted as an unconverged SCF. That test of ours is probably too strict here."]}, "run_times": {"this_calculation": ["VASP, LAK forces in one displaced cell for Γ phonons, 11 runs (14 atoms, 240 k-points, spin-polarised): 65 to 97 min each on 16 vCPUs, summing to 15 h.", "VASP, LAK forces in one displaced cell for Γ phonons, with its SCF unconverged (14 atoms, 240 k-points, spin-polarised): 99 min on 16 vCPUs (AMD EPYC).", "Together these used 267 vCPU-hours."]}}